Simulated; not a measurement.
{"formula": "Sc2AlCrS6", "space_group": "R3", "property": "magnetic ground state among collinear orders", "method": {"name": "r²SCAN", "program": "dft", "known_error": "On insulators without a U in our tests, it told rightly whether a magnet has a net moment or is an antiferromagnet in 124 of 135, missed measured ordered moments by 0.4 μB on average, and gave an order to 9 of 22 that really have none. Its competing phases and elements may have used any of our builds. Put on one zero, their energies agreed within 0.13 meV per atom in nine of ten, but about one magnetic run in fifty ended in another state."}, "notes": ["The moments are spins alone, and a site's is that within a sphere whose radius is about 0.4 of its atom's shortest bond."], "caution": "Some of these results are doubtful; see the notes after them.", "values": {"magnetic_order": "ferromagnetic", "kind_of_order_is_decided_in_this_method": true, "net_moment_μB_per_formula_unit": 3.0, "magnetisation_T": 0.18, "site_moments_μB": {"Cr": 2.75}, "list_of_orders": [{"order": "parallel spins", "energy_meV_per_magnetic_atom": 0}, {"order": "spins opposed in 1/3 of the Cr–Cr pairs at 6.27 Å and 1/3 at 6.68 Å", "energy_meV_per_magnetic_atom": 1.3}, {"order": "spins opposed in 2/3 of the Cr–Cr pairs at 6.27 Å and 1/3 at 6.68 Å", "energy_meV_per_magnetic_atom": 1.3}, {"order": "spins opposed in 2/3 of the Cr–Cr pairs at 6.27 Å and 2/3 at 6.68 Å", "energy_meV_per_magnetic_atom": 2.7}]}, "structure": {"cell": {"a": 6.273, "c": 16.842}, "sites": [["Sc", "3a", 0, 0, 0], ["Sc", "3a", 0, 0, 0.4963], ["Al", "3a", 0, 0, 0.1947], ["Cr", "3a", 0, 0, 0.6901], ["S", "9b", 0.0364, 0.3476, 0.265], ["S", "9b", 0.0397, 0.6945, 0.7664]], "relaxed_in": "r²SCAN", "starting_structure": "a calculated one from the Alexandria database"}, "ground_state": {"method": "r²SCAN", "program": "dft", "energy_above_hull_meV_per_atom": 94}, "notes_on_the_results": {"notes": ["By their coarse meshes of k-points, the list's energies can be several meV off.", "This is the lowest state found from six collinear starts. The list's distances and energies, per Cr, are from rougher runs with fewer k-points, on the structure relaxed from parallel spins. With the full k-points, and relaxed only where that promised a gain, the best other state (spins opposed in 2/3 of the pairs at 6.27 Å and 1/3 at 6.68 Å) lies 1.4 meV per Cr higher. The list leaves out further states, from +4.9 up.", "Without a U, the gap in r²SCAN of a compound with moments on an open d shell can be several times too narrow."]}}